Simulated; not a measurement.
{"formula": "InCrSe3", "space_group": "P2_1/m", "property": "relaxed structure and formation energy", "method": {"name": "r²SCAN+rVV10", "program": "dft", "known_error": "On layered crystals in our tests, it missed measured formation enthalpies by 0.08 eV per atom and volumes by 1.9% on average. Its competing phases and elements may have used any of our builds. Put on one zero, their energies agreed within 0.13 meV per atom in nine of ten, but about one magnetic run in fifty ended in another state."}, "notes": ["A learned potential took the relaxation's first steps, and DFT finished it. No distortion of lower symmetry was looked for, except any that an order of spins or orbitals brings, so the crystal may be unstable against one.", "The hull is built from a list of measured and predicted phases of these elements, in the same method. Most of those were relaxed by a learned potential and then loosely by DFT, which in a few left the potential's cell as it was.", "In our tests the cohesive energies of 22 transition metals missed by 0.4 eV per atom on average, and a compound carries its elements' errors in proportion.", "A label such as Se1 counts that element's sites, in the structure's order.", "The formation energy is relative to fcc In, antiferromagnetic bcc Cr and trigonal Se.", "Its gap is called direct or indirect in the zone of the magnetic cell, which is twice as large as the crystal's primitive cell and folds its bands.", "Without a U, the gap in r²SCAN+rVV10 of a compound with moments on an open d shell can be several times too narrow.", "r²SCAN+rVV10 can choose the wrong magnetic order, or give one to a crystal that really has none."], "values": {"formation_energy_eV_per_atom": -0.708, "energy_above_hull_meV_per_atom": 46, "cohesive_energy_eV_per_atom": 3.61, "band_gap_eV": 0.62, "gap_is_direct": false, "least_direct_gap_eV": 1.13, "density_g_per_cm3": 5.79, "volume_Å3_per_atom": 23.15, "magnetic_order": "antiferromagnetic", "kind_of_order_is_decided_in_this_method": true, "net_moment_μB_per_formula_unit": 0.0, "dimensions_of_bonding": 2, "is_polar": false, "nearest_neighbours_Å": {"Cr–Se": 2.53, "In–Se": 2.57}, "neighbours": {"In": "6 Se (3 at 2.57 to 2.59 and 3 at 3.04 to 3.13 Å)", "Cr": "6 Se at 2.53 to 2.62 Å [CrSe₆ octahedron, angles 85 to 97°]", "Se1": "1 Cr at 2.53 Å and 2 In at 2.59 Å", "Se2": "2 Cr at 2.54 Å and 1 In at 2.57 Å", "Se3": "3 Cr (1 at 2.58 and 2 at 2.62 Å) and 3 In (2 at 3.04 and 1 at 3.13 Å)"}, "shortest_distances_of_other_pairs_Å": {"Cr–Cr": 3.65, "In–In": 3.8, "In–Cr": 3.85}, "lowest_mixture_of_other_formulas": [{"formula": "Cr2Se3", "space_group": "R-3", "share_of_atoms": 0.5, "formation_energy_eV_per_atom": -0.834, "structure_is_from": "the Materials Project"}, {"formula": "In2Se3", "space_group": "I4_1/amd", "share_of_atoms": 0.5, "formation_energy_eV_per_atom": -0.674, "structure_is_by_analogy": true}], "energy_above_that_mixture_meV_per_atom": 46}, "structure": {"cell": {"a": 6.71, "b": 3.798, "c": 9.084, "beta": 89.42}, "sites": [["In", "2e", 0.0905, 0.25, 0.2735], ["Cr", "2e", 0.4185, 0.25, 0.6616], ["Se", "2e", 0.1233, 0.25, 0.8373], ["Se", "2e", 0.4536, 0.25, 0.1804], ["Se", "2e", 0.7362, 0.25, 0.4994]], "relaxed_in": "r²SCAN+rVV10", "before_relaxation": {"source": "a calculated one from the Alexandria database", "space_group": "P2_1/m", "cell": {"a": 6.897, "b": 3.825, "c": 9.506, "beta": 90.75}, "sites": [["In", "2e", 0.1074, 0.25, 0.2747], ["Cr", "2e", 0.4148, 0.25, 0.657], ["Se", "2e", 0.1197, 0.25, 0.8186], ["Se", "2e", 0.4643, 0.25, 0.1883], ["Se", "2e", 0.7191, 0.25, 0.5058]]}}, "notes_on_the_results": {"notes": ["Through its 6 Se, In shares edges with 4 In and 5 Cr, and corners with 3 Cr. Through its 6 Se, Cr shares edges with 5 In and 4 Cr, and corners with 3 In.", "The strongest bonds, judged by their lengths, form layers, and the shortest contact between those is Se–Se at 3.83 Å.", "Another structure of this formula, one built by analogy with a form of GaCrSe₃, in space group Pnma, lies 15 meV per atom below the crystal. That structure has a formation energy of −0.723 eV per atom and 26.1 Å³ per atom, and is listed with 20 atoms in its primitive cell. On its own mesh of k-points, that structure's gap is 1.4 eV in r²SCAN+rVV10 (a full calculation may find another magnetic order, and a gap that differs by about 1 eV)."]}, "run_times": {"relaxation_and_ground_state": ["The learned potential PET-OMat, first guess at the structure, which DFT may not use (10 atoms): 7 s on 4 vCPUs (AMD EPYC).", "r²SCAN+rVV10 single point, 2 runs (10 atoms): 12 s (96 k-points, light settings) and 14 s (36 k-points, spin-polarised) on 4 vCPUs (AMD EPYC).", "r²SCAN+rVV10 single point, 13 runs (spin-polarised): from 8 s (20 atoms, 48 k-points, light settings) to 23 s (10 atoms, 192 k-points) on 16 vCPUs, summing to 2.6 min.", "r²SCAN+rVV10 relaxation, 6 runs (spin-polarised): from 15 s (10 atoms, 168 k-points, 2 steps) to 48 s (20 atoms, 80 k-points, 5 steps) on 16 vCPUs, summing to 2.8 min.", "r²SCAN+rVV10 single point with band energies, 3 runs (20 atoms, 80 k-points, spin-polarised): from 29 s (bands at 31 k-points) to 47 s (bands at 91 k-points) on 16 vCPUs (AMD EPYC), summing to 1.9 min.", "Together these used 2.0 vCPU-hours."]}}